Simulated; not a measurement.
{"formula": "Gd3Ni5Al19", "space_group": "Cmcm", "property": "magnetic ground state among collinear orders", "method": {"name": "r²SCAN", "program": "dft", "known_error": "On compounds whose moments are Gd's in our tests, it told rightly whether a magnet has a net moment or is an antiferromagnet in 74 of 88, and gave a net moment to 14 of the 68 antiferromagnets. Its competing phases and elements may have used any of our builds. Put on one zero, their energies agreed within 0.13 meV per atom in nine of ten, but about one magnetic run in fifty ended in another state."}, "notes": ["The moments are spins alone, and a site's is that within a sphere whose radius is about 0.4 of its atom's shortest bond.", "A label such as Gd1 counts that element's sites, in the structure's order.", "r²SCAN can choose the wrong magnetic order in a metal."], "caution": "Some of these results are doubtful; see the notes after them.", "structure": {"cell": {"a": 4.062, "b": 15.912, "c": 26.913}, "sites": [["Gd", "4c", 0, 0.1113, 0.25], ["Gd", "8f", 0, 0.3333, 0.1351], ["Ni", "4c", 0, 0.4536, 0.25], ["Ni", "8f", 0, 0.1592, 0.542], ["Ni", "8f", 0, 0.4467, 0.5835], ["Al", "4c", 0, 0.3059, 0.25], ["Al", "8f", 0, 0.036, 0.6001], ["Al", "8f", 0, 0.0787, 0.7018], ["Al", "8f", 0, 0.0965, 0.0375], ["Al", "8f", 0, 0.1292, 0.135], ["Al", "8f", 0, 0.2659, 0.0283], ["Al", "8f", 0, 0.2779, 0.693], ["Al", "8f", 0, 0.292, 0.5879], ["Al", "8f", 0, 0.432, 0.0305], ["Al", "8f", 0, 0.4659, 0.6735]], "relaxed_in": "r²SCAN", "starting_structure": "a measured one from the Crystallography Open Database"}, "values": {"magnetic_order": "antiferromagnetic", "kind_of_order_is_decided_in_this_method": false, "net_moment_μB_per_formula_unit": 0.0, "site_moments_μB": {"Gd1": [7.15, -7.15], "Gd2": [7.12, -7.12], "Ni1": [0.03, -0.03]}, "list_of_orders": [{"order": "the ground state's order (spins opposed in none of the Gd1–Gd1 pairs at 4.06 Å, all of the Gd1–Gd2 pairs at 4.69 Å, none at 5.77 Å and all of the Gd2–Gd2 pairs at 8.00 Å)", "energy_meV_per_magnetic_atom": -15.1}, {"order": "spins opposed in none of the Gd1–Gd1 pairs at 4.06 Å, all of the Gd1–Gd2 pairs at 4.69 Å, none at 5.77 Å and none of the Gd2–Gd2 pairs at 8.00 Å", "energy_meV_per_magnetic_atom": -13.3}, {"order": "spins opposed in none of the Gd1–Gd1 pairs at 4.06 Å, all of the Gd1–Gd2 pairs at 4.69 Å, all at 5.77 Å and none of the Gd2–Gd2 pairs at 8.00 Å", "energy_meV_per_magnetic_atom": -11.6}, {"order": "spins opposed in all of the Gd1–Gd1 pairs at 4.06 Å, none of the Gd1–Gd2 pairs at 4.69 Å, half at 5.77 Å and half of the Gd2–Gd2 pairs at 8.00 Å", "energy_meV_per_magnetic_atom": -8.1}, {"order": "parallel spins", "energy_meV_per_magnetic_atom": 0}]}, "ground_state": {"method": "r²SCAN", "program": "dft", "energy_above_hull_meV_per_atom": 4}, "notes_on_the_results": {"notes": ["By their coarse meshes of k-points, the list's energies can be several meV off.", "The magnetic order is undecided, since the lowest states are too close to rank with confidence. One of them has a net moment of 7.1 μB per formula unit, and the values are for another. Spins are parallel out to 4.06 Å, and opposed in all of the Gd1–Gd2 pairs at 4.69 Å and in none at 5.77 Å.", "This is the lowest state found from 16 collinear starts. The list's distances and energies, per Gd, are from rougher runs with fewer k-points, on the structure relaxed from parallel spins. With the full k-points, and relaxed only where that promised a gain, this state lies 14.8 meV per Gd below parallel spins. Relaxing this order promised next to no gain, so its structure is the one to which the parallel start relaxed. The list leaves out further states, from −10.7 up."]}}